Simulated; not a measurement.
{"formula": "BeGeAsP", "space_group": "I2_12_12_1", "property": "second-order optical susceptibility", "method": {"name": "r²SCAN perturbation theory to third order, for the electrons at low frequency with the ions held", "program": "The DFT code, with our own scripts for the figures over directions", "known_error": "In our tests on CdTe, ZnGeP₂, GaAs and ZnO, whose gaps in r²SCAN are under 1.5 eV, the largest entries were 1.2, 1.2, 1.35 and 3.2 times those measured with infrared light (ZnO's by Zu et al., arXiv:2304.14532), and a smaller entry was far rougher."}, "notes": ["The response has local fields but no excitons, and keeps r²SCAN's own gap, which is about 1.0 eV on its k-mesh, though a mesh can miss the band edges.", "d is half of χ⁽²⁾, in Voigt's notation with x, y and z along a, b and c. Symmetry, and Kleinman's at low frequency, gives the entries that aren't listed, and all change sign in the inverted crystal.", "A powder's d is Kurtz and Perry's root mean square over orientations, which ignores phase matching. The largest d is a size, without its sign.", "A direction in square brackets is a lattice vector's."], "values": {"powder_d_pm_per_V": 33.8, "largest_d_with_pump_and_harmonic_polarised_alike_pm_per_V": 46.1, "light_polarised_for_that_d": "along [221]", "d_pm_per_V": {"d14": -40.0}, "refractive_indices_for_light_polarised": {"along a": 3.222, "along b": 3.218, "along c": 3.204}, "miller_ratio_pm_per_V": 0.042}, "structure": {"cell": {"a": 5.284, "b": 5.297, "c": 10.628}, "sites": [["Be", "4c", 0, 0.25, 0.1184], ["Ge", "4c", 0, 0.25, 0.6221], ["As", "4a", 0.2182, 0, 0.25], ["P", "4b", 0.25, 0.4777, 0]], "relaxed_in": "r²SCAN", "starting_structure": "a calculated one from the Open Quantum Materials Database"}, "ground_state": {"method": "r²SCAN", "program": "dft", "energy_above_hull_meV_per_atom": 8, "magnetic_order": "none"}, "notes_on_the_results": {"notes": ["Miller's ratio is the powder's d over the cube of the mean linear susceptibility. The run bounds its own numerical error at 0.01 pm/V in an entry of d.", "The remaining notes are on the crystal's structure and ground state.", "At its size, the gap in r²SCAN is typically 20 to 40% too narrow, by our tests, and can be under half the real one."]}, "run_times": {"this_property": ["r²SCAN DFPT Raman tensors and χ⁽²⁾ with their ground state (8 atoms, 5×5×5 k-mesh, 10×10×10 k-mesh for the density and further k-points of its own for the field's response): 6.6 min on 16 vCPUs (AMD EPYC)."]}}